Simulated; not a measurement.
{"formula": "Sn3GeO8", "space_group": "Immm", "property": "infrared spectrum", "method": {"name": "r²SCAN, from the harmonic vibrations at Γ and the Born charges", "program": "dft", "known_error": "In our tests of r²SCAN on 200 measured infrared and Raman lines of 41 crystals, half of the frequencies were within 1.6% and nine in ten within 7%, soft ones worst, but no intensity was compared with a measurement."}, "notes": ["By symmetry, the optical modes are 5Ag + 4B1g + 3B2g + 3B3g, seen in Raman spectra alone; 6B1u + 5B2u + 6B3u, seen in infrared spectra alone; and Au, seen in neither.", "The lines are at their harmonic, transverse frequencies. Stability away from Γ wasn't calculated. Intensities are areas, averaged over directions and for a mole of the formula as it's written. A relative one has the largest as 100, and is null where symmetry forbids the line. Brackets give the direction of the field that is absorbed. Only the main shares of the kinetic energy are given. A line with no motion named may still stretch bonds.", "The values leave out spin–orbit coupling.", "The remaining notes are on the crystal's structure and ground state.", "The gap of an oxide of Zn, Cd, In or tetravalent Sn in r²SCAN is often half the real one."], "values": {"infrared_active_lines": 17, "strongest_line_cm-1": 455, "its_intensity_km_per_mol": 3065, "total_intensity_km_per_mol": 9358, "highest_polar_longitudinal_frequency_cm-1": 790, "lines": [{"frequency_cm-1": 105, "symmetry": "B1g", "relative_intensity": null, "raman_active": true, "kinetic_energy": "Sn 81%, O 19%"}, {"frequency_cm-1": 125, "symmetry": "B3g", "relative_intensity": null, "raman_active": true, "kinetic_energy": "O 100%"}, {"frequency_cm-1": 129, "symmetry": "B1u (∥ c)", "relative_intensity": 0, "raman_active": false, "kinetic_energy": "Sn 53%, Ge 25%, O 23%"}, {"frequency_cm-1": 161, "symmetry": "B3u (∥ a)", "relative_intensity": 0, "raman_active": false, "kinetic_energy": "Sn 78%"}, {"frequency_cm-1": 194, "symmetry": "B2g", "relative_intensity": null, "raman_active": true, "kinetic_energy": "Sn 97%"}, {"frequency_cm-1": 221, "symmetry": "B2u (∥ b)", "relative_intensity": 2, "raman_active": false, "kinetic_energy": "Ge 68%, Sn 29%"}, {"frequency_cm-1": 240, "symmetry": "B1u (∥ c)", "relative_intensity": 22, "raman_active": false, "kinetic_energy": "O 88%"}, {"frequency_cm-1": 248, "symmetry": "B3g", "relative_intensity": null, "raman_active": true, "kinetic_energy": "O 100%"}, {"frequency_cm-1": 261, "symmetry": "B1u (∥ c)", "relative_intensity": 16, "raman_active": false, "kinetic_energy": "O 72%, Sn 23%"}, {"frequency_cm-1": 263, "symmetry": "B2u (∥ b)", "relative_intensity": 34, "raman_active": false, "kinetic_energy": "O 71%, Sn 28%"}, {"frequency_cm-1": 272, "symmetry": "Au", "relative_intensity": null, "raman_active": false, "kinetic_energy": "O 100%"}, {"frequency_cm-1": 288, "symmetry": "B2u (∥ b)", "relative_intensity": 16, "raman_active": false, "kinetic_energy": "Sn 66%, Ge 18%, O 16%"}, {"frequency_cm-1": 293, "symmetry": "B1g", "relative_intensity": null, "raman_active": true, "kinetic_energy": "O 85%, Sn 15%"}, {"frequency_cm-1": 303, "symmetry": "B1u (∥ c)", "relative_intensity": 0, "raman_active": false, "kinetic_energy": "Ge 51%, Sn 44%"}, {"frequency_cm-1": 322, "symmetry": "Ag", "relative_intensity": null, "raman_active": true, "kinetic_energy": "Sn 96%"}, {"frequency_cm-1": 347, "symmetry": "B3u (∥ a)", "relative_intensity": 0, "raman_active": false, "kinetic_energy": "Ge 59%, Sn 38%"}, {"frequency_cm-1": 395, "symmetry": "B3g", "relative_intensity": null, "raman_active": true, "kinetic_energy": "O 100%"}, {"frequency_cm-1": 436, "symmetry": "B2g", "relative_intensity": null, "raman_active": true, "kinetic_energy": "O 100%", "motion": "stretches Ge–O and Sn–O"}, {"frequency_cm-1": 455, "symmetry": "B3u (∥ a)", "relative_intensity": 100, "raman_active": false, "kinetic_energy": "O 76%", "motion": "stretches Sn–O and Ge–O"}, {"frequency_cm-1": 500, "symmetry": "Ag", "relative_intensity": null, "raman_active": true, "kinetic_energy": "O 98%"}, {"frequency_cm-1": 503, "symmetry": "B1g", "relative_intensity": null, "raman_active": true, "kinetic_energy": "O 100%", "motion": "stretches Sn–O"}, {"frequency_cm-1": 537, "symmetry": "B2u (∥ b)", "relative_intensity": 13, "raman_active": false, "kinetic_energy": "O 94%", "motion": "stretches Sn–O and Ge–O"}, {"frequency_cm-1": 551, "symmetry": "B2g", "relative_intensity": null, "raman_active": true, "kinetic_energy": "O 97%", "motion": "stretches Sn–O"}, {"frequency_cm-1": 551, "symmetry": "B1u (∥ c)", "relative_intensity": 17, "raman_active": false, "kinetic_energy": "O 97%", "motion": "stretches Ge–O"}, {"frequency_cm-1": 558, "symmetry": "B3u (∥ a)", "relative_intensity": 2, "raman_active": false, "kinetic_energy": "O 99%", "motion": "stretches Sn–O"}, {"frequency_cm-1": 581, "symmetry": "B3u (∥ a)", "relative_intensity": 4, "raman_active": false, "kinetic_energy": "O 92%", "motion": "stretches Sn–O"}, {"frequency_cm-1": 594, "symmetry": "B1u (∥ c)", "relative_intensity": 38, "raman_active": false, "kinetic_energy": "O 93%", "motion": "stretches Sn–O"}, {"frequency_cm-1": 608, "symmetry": "B1g", "relative_intensity": null, "raman_active": true, "kinetic_energy": "O 96%", "motion": "stretches Sn–O"}, {"frequency_cm-1": 633, "symmetry": "Ag", "relative_intensity": null, "raman_active": true, "kinetic_energy": "O 100%", "motion": "stretches Sn–O"}, {"frequency_cm-1": 675, "symmetry": "B2u (∥ b)", "relative_intensity": 38, "raman_active": false, "kinetic_energy": "O 93%", "motion": "stretches Sn–O"}, {"frequency_cm-1": 729, "symmetry": "Ag", "relative_intensity": null, "raman_active": true, "kinetic_energy": "O 99%", "motion": "stretches Sn–O and Ge–O"}, {"frequency_cm-1": 741, "symmetry": "B3u (∥ a)", "relative_intensity": 0, "raman_active": false, "kinetic_energy": "O 99%", "motion": "stretches Sn–O"}, {"frequency_cm-1": 801, "symmetry": "Ag", "relative_intensity": null, "raman_active": true, "kinetic_energy": "O 100%", "motion": "stretches Sn–O"}]}, "structure": {"cell": {"a": 6.239, "b": 6.609, "c": 6.627}, "sites": [["Sn", "2a", 0, 0, 0], ["Sn", "4f", 0.2494, 0.5, 0], ["Ge", "2b", 0, 0.5, 0.5], ["O", "4g", 0, 0.3028, 0], ["O", "4h", 0, 0.2028, 0.5], ["O", "8m", 0.2675, 0, 0.1874]], "relaxed_in": "r²SCAN", "starting_structure": "an ordered model of a disordered alloy, made by putting other elements into a structure from the Materials Project or the Crystallography Open Database and relaxing it with the learned potential PET-OMat"}, "ground_state": {"method": "r²SCAN", "program": "dft", "energy_above_hull_meV_per_atom": 35, "magnetic_order": "none"}, "notes_on_the_results": {"notes": ["The Born charges, as means over directions and each element's atoms, are 4.25 for Sn, 4.38 for Ge and −2.14 for O."]}, "run_times": {"this_property": ["r²SCAN DFPT Γ-point phonons, permittivity and Born charges with their ground state (12 atoms, 108 k-points, 108-point k-mesh for the density and further k-points of its own for the field's response): 29 s on 16 vCPUs (AMD EPYC)."]}}